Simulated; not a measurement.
{"formula": "La2Co2PdP4", "space_group": "P-4m2", "property": "electric field gradients and quadrupole couplings", "method": {"name": "r²SCAN", "program": "dft", "known_error": "In our tests on 74 crystals, none a known magnet or with a U, 83 quadrupole couplings lay typically 10% from the measured ones, but small ones can be far off, and in four salts with nearly degenerate d orbitals Fe's Mössbauer splittings were mostly 1.6 to 3 times too large."}, "notes": ["The gradients are for atoms at rest. Vzz is the tensor's principal value of largest size. A coupling is the size of eQVzz/h, for the isotope's tabulated quadrupole moment Q (Stone, IAEA, INDC(NDS)-0833, 2021). A site's number counts its element's sites in the structure's order.", "The gradients are those of the magnetic state, whose order, uneven filling of the orbitals or slight distortion can give a site a gradient or an asymmetry that the structure's symmetry forbids. Where it makes a site's atoms differ, the largest is given. An NQR line leaves out the hyperfine field of that order, which would split it.", "The remaining notes are on the crystal's structure and ground state.", "r²SCAN puts the magnetic metals Cr, Fe and Co too low in energy beside many of their compounds, so one that has been made can seem unstable, most of all where that element is among its competing phases.", "r²SCAN can give a metal moments that are too large, or that the real one lacks, and can choose the wrong order."], "caution": "Some of these results are doubtful; see the notes after them.", "structure": {"cell": {"a": 4.029, "c": 9.662}, "sites": [["La", "2g", 0, 0.5, 0.2552], ["Co", "1a", 0, 0, 0], ["Co", "1b", 0.5, 0.5, 0], ["Pd", "1c", 0.5, 0.5, 0.5], ["P", "2g", 0, 0.5, 0.6436], ["P", "2g", 0, 0.5, 0.8883]], "relaxed_in": "r²SCAN", "starting_structure": "a calculated one, made by putting other elements into a structure from the Materials Project or the Crystallography Open Database and relaxing it with the learned potential PET-OMat"}, "values": {"sites": {"La": {"Vzz_1e21_V_per_m2": 2.27, "asymmetry": 0.88, "isotope": "139La", "quadrupole_coupling_size_MHz": 11.3, "highest_NQR_line_MHz": 2.22}, "Co1": {"Vzz_1e21_V_per_m2": -5.21, "asymmetry": 0.0, "Vzz_axis": "along c", "isotope": "59Co", "quadrupole_coupling_size_MHz": 52.9, "highest_NQR_line_MHz": 11.3}, "Co2": {"Vzz_1e21_V_per_m2": -4.14, "asymmetry": 0.0, "Vzz_axis": "along c", "isotope": "59Co", "quadrupole_coupling_size_MHz": 42.1, "highest_NQR_line_MHz": 9.02}, "Pd": {"Vzz_1e21_V_per_m2": null}, "P1": {"Vzz_1e21_V_per_m2": 9.11, "asymmetry": 0.42}, "P2": {"Vzz_1e21_V_per_m2": 6.18, "asymmetry": 0.06}}}, "ground_state": {"method": "r²SCAN", "program": "dft", "energy_above_hull_meV_per_atom": 62, "magnetic_order": "antiferromagnetic", "kind_of_order_is_decided_in_this_method": false}, "notes_on_the_results": {"notes": ["In 10²¹ V/m², Vzz comes out as +0.24 (asymmetry 0.00) at Pd. That isn't given as a value, since it's what is left of large parts that cancel, on which our codes have disagreed.", "By Löwdin's projections, Co1's d orbitals hold 7.98 electrons, and dxy + dx²−y² − (dxz + dyz)/2 − dz² is −0.23, with z along the axis of Vzz; Co2's d orbitals hold 7.96 electrons, and dxy + dx²−y² − (dxz + dyz)/2 − dz² is −0.20, with z along the axis of Vzz. These counts move charge from anions to cations, so they compare only between sites with like neighbours, and to about 0.03 electron. A positive imbalance makes Vzz more positive, but uneven p orbitals, which aren't counted, often outweigh it.", "At La, P1 and P2, a coarser mesh of k-points may change the gradient by up to a quarter, or by 0.04 × 10²¹ V/m² where it is small.", "Where the asymmetry is near 1, Vzz's sign and axis say little.", "The remaining notes are on the crystal's structure and ground state.", "The magnetic order is undecided, since the lowest states are too close to rank with confidence."]}, "run_times": {"this_property": ["r²SCAN single point with electric field gradients, 2 runs (18 atoms, spin-polarised): 56 s (288 k-points) and 62 s (676 k-points) on 16 vCPUs (AMD EPYC).", "r²SCAN single point (18 atoms, 288 k-points, spin-polarised): 46 s on 16 vCPUs (AMD EPYC).", "Together these used 44 vCPU-minutes."]}}